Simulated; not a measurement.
{"formula": "BaO2", "space_group": "I4/mmm", "property": "lattice thermal conductivity", "of": {"temperature_K": 600}, "method": {"name": "the phonons' Boltzmann equation with three-phonon, four-phonon and isotope scattering, and wave-like tunnelling between branches, on forces from r²SCAN", "program": "The DFT code, phono3py 4.13 and FourPhonon 1.3, with our own scripts for the force constants", "known_error": "In our tests near 300 K, some in PBEsol, crystals that were too anharmonic for this method or had imaginary modes came out at 0.3 to 4 times the measured value."}, "notes": ["Wavevectors q are in the reciprocal axes of the conventional cell.", "The remaining notes are on the crystal's structure and ground state.", "The gap in r²SCAN is typically 20 to 30% too narrow, by our tests."], "caution": "Some of these results are doubtful; see the notes after them.", "structure": {"cell": {"a": 3.81, "c": 6.858}, "sites": [["Ba", "2a", 0, 0, 0], ["O", "4e", 0, 0, 0.3921]], "relaxed_in": "r²SCAN", "starting_structure": "a measured one from the Crystallography Open Database"}, "values": {"conductivity_W_per_m_K": null}, "ground_state": {"method": "r²SCAN", "program": "dft", "energy_above_hull_meV_per_atom": 0, "magnetic_order": "none"}, "notes_on_the_results": {"notes": ["The conductivity isn't settled at 600 K, since in displacements as large as thermal motion's the cubic forces are 35.0% of the harmonic ones, and we trust this perturbation theory only up to 30%. The fitted force constants give no imaginary phonon.", "The calculation gives its phonons a mean width of 40.0% of their frequencies, counting none as over 100%, which is too wide for the method, whose limit is 8%. That width may be the method's error, since the crystal has stiff bonds, with phonons up to 910 cm⁻¹, and where such bonds swing, as in a molecular ion, this method can overstate four-phonon scattering. Without four-phonon scattering, whose calculated rates are unsure once they are so high, the mean width would be 5.1%. The solution itself came to 2.38 W/(m K), as a mean over directions. That and the figures below may be far off, and count as no values. In our tests, crystals that were too anharmonic mostly came out at 0.4 to 0.9 times their measured conductivities, but CuI at 4 times. The force constants were fitted to the forces in 88 randomly displaced supercells, with Born charges found by perturbation theory with r²SCAN.", "By direction, the solution came to 2.33 W/(m K) in the plane of a and b, and 2.48 along c.", "The heat capacity is 2.37 MJ/(m³ K). In displacements as large as classical thermal motion's, the cubic forces are 35% of the harmonic ones. The strongest bonds set that figure, which says little of a loosely held atom. Over all the modes, most of which carry little heat, the phonons' widths are on average 40.0% of their frequencies, and would be 5.1% without four-phonon scattering. Four-phonon collisions make 23% of the scattering of those that carry the heat.", "Half of the heat is carried by phonons below 55 cm⁻¹, and nine tenths below 125, in a spectrum that reaches 910 and whose widest gap runs from 354 to 905. Half is carried by free paths of over 12 nm, in modes that hold 1.1% of the heat capacity. Half is carried by phonons that are faster than 2.3 km/s, and half by those that live longer than 4.7 ps. These medians follow whichever modes still carry the heat, so more scattering can raise them.", "By frequency, in steps of 20 cm⁻¹ from zero, the shares of the heat are 12, 25, 18, 16, 12, 5, 4 and 2%, with 5% above 160. By branch, counted from the lowest at each wavevector, the first 6 carry 36, 28, 32, 0, 0 and 0%, and the other 3 together 4%.", "These are the 8 modes with the largest shares of the heat on this mesh of 5,202 wavevectors, each with its number of equivalent wavevectors, its frequency, speed and lifetime, and their joint share: branch 3 at q = (1/17, 0, 1/9), ×8, 34 cm⁻¹, 4.5 km/s, 24 ps, 4.8%; branch 1 at q = (1/17, 0, 0), ×4, 12 cm⁻¹, 2.4 km/s, 120 ps, 3.9%; branch 1 at q = (1/17, 1/17, 1/9), ×8, 21 cm⁻¹, 2.3 km/s, 61 ps, 3.0%; branch 3 at q = (1/17, 0, 0), ×4, 25 cm⁻¹, 4.9 km/s, 20 ps, 2.6%; branch 1 at q = (1/17, 1/17, 0), ×4, 17 cm⁻¹, 2.3 km/s, 91 ps, 2.4%; branch 1 at q = (0, 0, 1/9), ×2, 12 cm⁻¹, 2.2 km/s, 140 ps, 2.1%; branch 2 at q = (0, 0, 1/9), ×2, 12 cm⁻¹, 2.2 km/s, 140 ps, 2.1%; branch 2 at q = (1/17, 1/17, 0), ×4, 17 cm⁻¹, 2.3 km/s, 56 ps, 1.4%. The modes nearest Γ also stand for the longer waves that the mesh misses, so their shares, and those of the lowest frequencies, depend on the mesh. The four-phonon rates are sampled at random, so the lifetime and share of a mode that is scattered mostly that way can be far off.", "It would be the same with one isotope of each element, and the same by relaxation times. Tunnelling between modes gives 14% of it, or 0.32 W/(m K), which is left out of the shares of the heat above. Tunnelling isn't calculated again for any figure in grains, with one isotope or without four-phonon scattering. Our own correction for the longest sound waves, which phono3py's mesh samples poorly, gives 9% of the conductivity. In grains of 100 nm, whose walls scatter every phonon, it is 1.87 W/(m K), or 79% as much. No value is given without four-phonon scattering, since it came out over three times as high or unphysical, as can happen where a mode has almost no three-phonon decay on the mesh.", "At 600 K its phonons are strongly damped. Heat then also shifts their frequencies, which is left out, and can change the value by a third or more. The widths and the four-phonon share may be too high, and the conductivity too low, since the crystal has stiff bonds, with phonons up to 910 cm⁻¹, and where such bonds swing, as in a molecular ion, this method can overstate four-phonon scattering.", "A separate calculation of its harmonic spectrum, by frozen waves, found no imaginary mode at its own wavevectors.", "The remaining notes are on the crystal's structure and ground state.", "Learned potentials relaxed some other structures of this formula and put them higher, and DFT didn't calculate them, so one may still be lower."]}, "run_times": {"this_property": ["Drawing of randomly displaced supercells: 1 s on 4 vCPUs (Intel Xeon).", "r²SCAN single point, 92 runs: from 4 s (18 atoms, 12 k-points) to 15 s (30 atoms, 15 k-points) on 4 vCPUs (AMD EPYC), summing to 12 min.", "r²SCAN DFPT permittivity and Born charges with their ground state (3 atoms, 7×7×7 k-mesh): 16 s on 4 vCPUs (AMD EPYC).", "phono3py and FourPhonon, phonon Boltzmann transport with three-phonon scattering and randomly sampled four-phonon processes, after a fit of force constants to given forces (3 atoms, 5,202 three-phonon q-points): 4.3 min on 16 vCPUs (AMD EPYC).", "Together these used 2.0 vCPU-hours."]}}